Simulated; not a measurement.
{"formula": "Ca4Nb2O9", "space_group": "P-1", "property": "spin–orbit splittings at the band edges", "method": {"name": "r²SCAN with spin–orbit coupling", "program": "dft", "known_error": "In our tests on 11 semiconductors with no atom heavier than tellurium, r²SCAN's split-off energies were typically 5% under the measured ones (in Carrier and Wei, arXiv:cond-mat/0403409), while its gaps are usually too narrow, and its spin splittings have had only one test against measurement (Sakano et al., arXiv:1205.3005)."}, "notes": ["The bands, and so the gap, were made self-consistent with spin–orbit coupling, with no atom moved.", "The crystal has an inversion, which with time reversal keeps every level twofold, so no band's spins are split.", "Coordinates of k are in the reciprocal axes of the conventional cell.", "The remaining notes are on the crystal's structure and ground state.", "In a wide-gap oxide of Ti, V, Nb, Ta, Mo or W, the gap in r²SCAN is typically 0 to 15% below the measured edge of absorption, by our tests."], "caution": "The crystal's structure or ground state is in some doubt; see the notes after the results.", "values": {"r²SCAN_gap_without_the_coupling_eV": 3.02, "r²SCAN_gap_with_the_coupling_eV": 3.02, "valence_top_at": "zone-boundary point k = (0.5, 0, 0)", "conduction_bottom_at": "Γ", "valence_spin_splitting_meV": 0, "valence_spin_splitting_coefficient_α_eV_Å": 0, "conduction_spin_splitting_meV": 0, "conduction_spin_splitting_coefficient_α_eV_Å": 0}, "structure": {"cell": {"a": 8.023, "b": 9.749, "c": 11.291, "alpha": 72.29, "beta": 88.52, "gamma": 66.96}, "sites": [["Ca", "1a", 0, 0, 0], ["Ca", "1b", 0, 0, 0.5], ["Ca", "2i", 0.0352, 0.3639, 0.4121], ["Ca", "2i", 0.1164, 0.3128, 0.9361], ["Ca", "2i", 0.2289, 0.0122, 0.7296], ["Ca", "2i", 0.3032, 0.9885, 0.2569], ["Ca", "2i", 0.3368, 0.3303, 0.6652], ["Ca", "2i", 0.3727, 0.6884, 0.068], ["Ca", "2i", 0.4552, 0.6294, 0.6017], ["Nb", "1d", 0.5, 0, 0], ["Nb", "1f", 0.5, 0, 0.5], ["Nb", "2i", 0.1499, 0.6742, 0.8269], ["Nb", "2i", 0.1635, 0.6838, 0.3259], ["Nb", "2i", 0.3391, 0.3406, 0.1652], ["O", "2i", 0.0525, 0.353, 0.6178], ["O", "2i", 0.0665, 0.7646, 0.1516], ["O", "2i", 0.0921, 0.8844, 0.3443], ["O", "2i", 0.1105, 0.2641, 0.1734], ["O", "2i", 0.1612, 0.8333, 0.8911], ["O", "2i", 0.1662, 0.7804, 0.6608], ["O", "2i", 0.1907, 0.4876, 0.7849], ["O", "2i", 0.1903, 0.522, 0.0213], ["O", "2i", 0.2326, 0.0874, 0.5011], ["O", "2i", 0.245, 0.4362, 0.2893], ["O", "2i", 0.2752, 0.9851, 0.0582], ["O", "2i", 0.2822, 0.5498, 0.4986], ["O", "2i", 0.3804, 0.1133, 0.8287], ["O", "2i", 0.4075, 0.6488, 0.2766], ["O", "2i", 0.4201, 0.209, 0.0431], ["O", "2i", 0.4602, 0.6008, 0.8535], ["O", "2i", 0.4705, 0.1322, 0.3094], ["O", "2i", 0.4883, 0.8306, 0.4456]], "relaxed_in": "r²SCAN", "starting_structure": "a calculated one from the Materials Project"}, "ground_state": {"method": "r²SCAN", "program": "dft", "energy_above_hull_meV_per_atom": 22, "magnetic_order": "none"}, "notes_on_the_results": {"notes": ["Without the coupling, neither edge is a threefold level that lies clear of the other bands, so no split-off energy is given.", "The remaining notes are on the crystal's structure and ground state.", "The crystal lies 22 meV per atom above another structure of this formula, one from the Materials Project in space group P2_1/c."]}, "run_times": {"this_property": ["r²SCAN+SOC single point with band energies (60 atoms, 18 k-points, with a search for the band edges over many further k-points): 2.0 min on 16 vCPUs (Intel Xeon)."]}}